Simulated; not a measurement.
{"film": "amorphous In–Ga–Zn oxide (In:Ga:Zn = 4:1:1)", "defect": "one N in place of an O", "series": "N atoms in place of O in amorphous In–Ga–Zn oxide (In:Ga:Zn = 4:1:1), from site to site", "method": "Plane-wave PAW DFT in our DFT code, at the one k-point (¼, ¼, ¼) and at the film's own fixed lattice. r²SCAN found the structures, with the middle of a smooth cutoff at 330 eV in the searches and then at 540 eV. HSE06, DD-PBE0 and HISS are single points at those structures, at 510 eV. DD-PBE0 has 1/ε∞ = 0.257 of exact exchange, by the film's calculated ε∞, and HISS is a double range-separated hybrid. An even number of electrons was relaxed without spin, and then tested for a lower magnetic state in r²SCAN, but not in the hybrids. \"HSE06, relaxed\" is no single point, but has each structure converged again in HSE06. At each charge DFT relaxed starting structures about the site. Where a first round of those gave a form of the wanted sort, with an even number of electrons, a learned potential proposed more. The lowest form of that sort was taken, which needn't be the lowest in the cell. Where hops were searched, it then settled, step by step, into any lower minimum that it reaches with its charge kept, either over less than 0.2 eV or, if that minimum is no hop away, by a way no higher than its lowest hop. The film wasn't annealed about it. At −1 it's the ion N³⁻ at the chosen O's site, or within 2.5 Å of it. At 0 that N has one hole, and at +1 it's bonded to a neighbouring O, wherever the two then lie. A lone N with two holes, or one that is bonded to several O, wasn't searched. A single hole counts as trapped if two atoms have at least 0.45 of its spin in r²SCAN, by Hirshfeld's moments. r²SCAN tends to spread a hole, and to distort the film too little about it. It may find none where a hybrid would, and the hybrids' single points may bind one too weakly. That, or a missed form, would make the correlation energy U too low. A formation energy has the Fermi level at the same method's conduction edge, counts N from ½N₂ and O from ½O₂ at rest, and has Kumagai and Oba's correction for a charge's images. A level (q/q′) is the Fermi level at which those charges' lowest forms tie. Unless they say otherwise, levels are counted from the same method's conduction edge in the perfect cell, with its atoms at rest, so a positive one is in the band. The valence edge is that cell's highest filled level, and a level under it means that the holes would rather be in the band. Two charges' forms may lie at different places, and what is calculated from both then includes the energy of that move. The edges are from a 2×2×2 mesh through Γ. Electrons that spread over more than a quarter of the atoms are the band's, and give no value. Atoms' charges and spins, lengths and harmonic wavenumbers are r²SCAN's, the last with all but the defect's own atoms held. A free energy adds the ideal gases, those atoms' modes and an O₂'s spin states, less the chosen O's three modes for each O of the film that those atoms include or replace, and no other change in the film's vibrations or edges. To see whether the glass itself had relaxed, each of r²SCAN's forms was undone and relaxed, which can miss a gain. A form one hop away wasn't, and may include one. It's the end of a hop that was recorded, and others may end lower. In, Ga and Zn count as bonded to O, F or N within 2.65, 2.35 and 2.5 Å, and to Cl within 0.35 more. Two anions are bonded within 2.1 Å, or 2.3 with Cl. A metal's count of O leaves out an added O₂. Its bond to O is broken or made if it passes that length by 0.15 Å on both sides. Coordinates are in Å from the middle of the defect's anions, or from the O that has most of a lone hole, as are a form's distances to the chosen site and to other forms. The film's change leaves out any atom that is added or taken out, with its bonds.", "film's_making": "The film is modelled by 7 cubic, periodic and stoichiometric cells of 174 atoms, with no surface and no hydrogen of their own. A learned potential cooled each from a melt, at 10 K/ps from 1,900 to 700 K, at no pressure. 1 more of this film's cells was dropped for beginning to crystallise. r²SCAN relaxed the cells to zero pressure, though a cube keeps a shear stress of about 1 GPa, and aged them: it put a vacancy (neutral, and +2) or a proton at each O, or a hydride beside each metal atom, relaxed, undid that and relaxed again, and kept any form that was over 0.04 eV lower with no O–O or metal–metal bond. A wider search can still find lower ones. A sputtered or ALD film isn't made so, and its structure may differ.", "known_errors": "At 30 sites of ten such defects in three compositions, r²SCAN's search was repeated with up to twice the starts and other random shakes. Of their 55 forms, 51 kept their energy within 0.05 eV. The other four differed by 0.3 to 0.5 eV (20 to 35% of r²SCAN's mean gap), two each way, so a search can miss a lower form. In cells four times as large, relaxed again in r²SCAN at the lower cutoff and with no new search, 55 formation energies moved by 0.13 eV, and 39 levels by 0.12 (root mean squares; both about 9% of that gap). Those of charged added O, of two holes and of two trapped electrons moved by up to 0.5. At the same structures, 16 r²SCAN levels differed in VASP by 0.04 eV, and 47 formation energies by 0.08 (root mean squares; 3 and 6% of that gap). From each method's conduction edge, 27 two-electron levels of added O, and of N, F or Cl in an O's place, lay on average 0.60 eV higher in r²SCAN than in the RPA with G₀W₀'s edge, and 0.42 higher in HSE06 (20 and 14% of G₀W₀'s gap). DD-PBE0's and HISS's differed from the RPA's by 2 and 4% of it (root mean squares).", "lab_check": "No energy or level of this defect in an amorphous film was compared with a measurement, so those and their trends with composition are unchecked. In crystals, the enthalpies of making Zn₃N₂, GaN and InN from their metals' oxides and N₂, with O₂ given off, were compared with measured ones, at 298 K and with r²SCAN's harmonic modes. HSE06's were 8% too low (0.39 eV for each N; a root mean square), which misses our bar of 0.2 eV, DD-PBE0's 8%, r²SCAN's 6% and HISS's 3%. HSE06's changes between metals were off by 22% of the measured changes, within our bar of 50%. In crystalline ZnO, the (0/−1) level's depth under the conduction edge was compared with a measured optical threshold. HSE06's was 45% too shallow (0.95 eV), which misses our bar of 0.3 eV, r²SCAN's 72%, DD-PBE0's 30% and HISS's 27%, though a threshold can overstate a level's depth. There HSE06 puts most of the neutral form's hole on N, as is observed. The level's change between oxides is unchecked. HSE06's gap of amorphous InGaZnO₄ is 21% under measured ones, and DD-PBE0's and HISS's are 8 to 9% over.", "cell": {"atoms": "In48 Ga12 Zn12 O102", "side_Å": 13.16, "film's_density_g/cm³": 6.37}, "site": "cell 1, site 140 (InGa2), an O that was chosen at random, apart from its cell's others", "that_O_in_the_perfect_film": {"its_metals_(and_how_many_O_each_has)": "Ga at 1.85 Å (4 O), Ga at 1.87 Å (5 O), In at 2.13 Å (6 O)", "Bader_charge_e": -1.32, "electron's_potential_energy_over_the_mean_at_O_eV": -0.22, "atoms_within_3.5_Å_of_it_xyz": "O 0.00 0.00 0.00; Ga -0.61 -0.97 -1.46; Ga -0.42 1.77 0.40; In 1.91 -0.24 0.91; O 1.71 1.93 0.96; O -2.44 -0.74 -1.26; O 0.79 -0.51 2.70; O -0.41 -2.74 -1.04; O 0.07 2.78 -1.08; O 0.05 -0.27 -3.05; O -0.87 2.21 2.19; O -2.34 2.25 -0.12; O 2.43 -2.41 0.63; O -1.96 -2.43 1.57"}, "cell's_gap_eV": {"r²SCAN": 1.07, "HSE06": 2.11, "DD-PBE0": 2.86, "HISS": 2.98, "HSE06, relaxed": 2.19}, "calculated_static_permittivity_in_the_correction": 14.0, "charges": [{"charge": "+1", "starting_structures": "33", "it_is": "N bonded to an O", "bonds": ["O–N at 1.477 Å"], "its_anions": [{"atom": "O", "its_metals_(and_how_many_O_each_has)": "In at 2.24 Å (5 O), In at 2.31 Å (7 O)", "Bader_charge_e": -0.85}, {"atom": "N", "its_metals_(and_how_many_O_each_has)": "Ga at 1.89 Å (3 O), Ga at 1.93 Å (3 O), In at 2.21 Å (5 O)", "Bader_charge_e": -0.93}], "from_the_chosen_site_Å": 1.0, "film's_change": {"furthest_move": "O by 3.40 Å", "move_over_0.5_Å": "6 O, 1 Zn and 1 In", "bonds_broken": "5 In–O, 2 Ga–O and 2 Zn–O", "bonds_made": "6 In–O, 1 Ga–O and 1 Zn–O"}, "atoms_within_3.5_Å_xyz": "O -0.50 -0.22 0.50; N 0.50 0.22 -0.50; Ga 0.50 2.09 -0.24; Ga -0.01 -0.59 -2.18; In 2.59 -0.04 0.19; In 0.17 -1.80 1.95; In -2.68 -0.68 -0.12; O -1.82 -0.31 -2.11; O 1.75 -0.38 2.16; O -0.05 2.51 1.46; O -1.45 -2.50 0.83; O 0.12 -2.41 -1.90; O 2.42 2.22 0.02; Zn -1.81 1.91 2.23", "its_own_atoms'_wavenumbers_cm⁻¹": [870, 724, 562, 387, 362, 232], "highest_filled_Kohn–Sham_level,_where_it's_over_the_valence_edge_and_lies_at_the_defect,_from_the_conduction_edge_eV": {"r²SCAN": -0.9, "HSE06": -1.89, "DD-PBE0": -2.64, "HISS": -2.78}, "formation_energy_eV": {"r²SCAN": 5.44, "HSE06": 5.6, "DD-PBE0": 5.95, "HISS": 6.28}, "of_which_the_images'_correction_in_r²SCAN_eV": -0.01, "to_add_for_a_free_energy_eV": {"against": "1 bar of N₂ and 0.2 bar of O₂"}}, {"charge": "0", "starting_structures": "6, of which 1 shared their charge with a band, or had no bond to hold it", "its_anions": [{"atom": "N", "its_metals_(and_how_many_O_each_has)": "Ga at 1.90 Å (3 O), Ga at 1.90 Å (3 O), In at 2.15 Å (5 O)", "Bader_charge_e": -1.15, "spin": 0.8}], "atoms_with_at_least_0.1_of_the_hole's_spin": [{"atom": "N", "its_metals_(and_how_many_O_each_has)": "Ga at 1.90 Å (3 O), Ga at 1.90 Å (3 O), In at 2.15 Å (5 O)", "Bader_charge_e": -1.15, "spin": 0.8, "is_the_defect's_own_atom": true}], "from_the_chosen_site_Å": 0.14, "film's_change": {"furthest_move": "O by 0.17 Å"}, "atoms_within_3.5_Å_xyz": "N 0.00 0.00 0.00; Ga -0.71 -1.06 -1.41; Ga -0.59 1.73 0.53; In 1.88 -0.26 1.02; O 1.73 1.92 1.09; O 0.59 -0.51 2.73; O -0.02 2.74 -0.93; O -2.54 -0.83 -1.15; O -0.49 -2.82 -0.94; O -0.03 -0.37 -2.99; O -2.45 2.21 0.00; O -0.95 2.20 2.32", "formation_energy_eV": {"r²SCAN": 4.49, "HSE06": 4.54, "DD-PBE0": 4.54, "HISS": 4.58, "HSE06, relaxed": 4.54}}, {"charge": "−1", "starting_structures": "25", "it_is": "a nitride ion", "its_anions": [{"atom": "N", "its_metals_(and_how_many_O_each_has)": "Ga at 1.87 Å (3 O), Ga at 1.88 Å (3 O), In at 2.12 Å (4 O)", "Bader_charge_e": -1.58}], "from_the_chosen_site_Å": 0.42, "film's_change": {"furthest_move": "O by 0.43 Å"}, "atoms_within_3.5_Å_xyz": "N 0.00 0.00 0.00; Ga -0.45 -0.79 -1.64; Ga -0.44 1.82 0.08; In 2.06 -0.01 0.50; O 1.32 -0.34 2.55; O -2.32 -0.62 -1.67; In -0.14 -1.80 2.30; O -0.28 -2.62 -1.43; O 2.03 2.14 0.64; O -0.71 2.41 1.88; O -1.81 -2.29 1.18; O 0.17 2.88 -1.35; O 0.18 -0.12 -3.29; O -2.26 2.41 -0.47; In -3.30 -0.81 0.25; O 2.60 -2.24 0.26", "its_own_atoms'_wavenumbers_cm⁻¹": [724, 601, 356], "highest_filled_Kohn–Sham_level,_where_it's_over_the_valence_edge_and_lies_at_the_defect,_from_the_conduction_edge_eV": {"r²SCAN": -0.84, "HSE06": -1.66, "DD-PBE0": -2.4, "HISS": -2.43}, "formation_energy_eV": {"r²SCAN": 4.35, "HSE06": 4.27, "DD-PBE0": 3.97, "HISS": 4.2}, "of_which_the_images'_correction_in_r²SCAN_eV": 0.09, "to_add_for_a_free_energy_eV": {"against": "1 bar of N₂ and 0.2 bar of O₂", "100 °C": -0.05}}], "between_the_charges'_forms_in_r²SCAN_Å": {"+1 and 0": 1.2, "+1 and −1": 0.6, "0 and −1": 0.6}, "levels_from_the_conduction_edge_eV": {"(+1/−1)": {"r²SCAN": -0.55, "HSE06": -0.66, "DD-PBE0": -0.99, "HISS": -1.04}, "(+1/0)": {"r²SCAN": -0.96, "HSE06": -1.06, "DD-PBE0": -1.4, "HISS": -1.7}, "(0/−1)": {"r²SCAN": -0.14, "HSE06": -0.27, "DD-PBE0": -0.58, "HISS": -0.38}}, "those_levels_over_the_valence_edge_eV": {"(+1/−1)": {"r²SCAN": 0.52, "HSE06": 1.44, "DD-PBE0": 1.87, "HISS": 1.94}, "(+1/0)": {"r²SCAN": 0.11, "HSE06": 1.05, "DD-PBE0": 1.46, "HISS": 1.28}, "(0/−1)": {"r²SCAN": 0.93, "HSE06": 1.84, "DD-PBE0": 2.28, "HISS": 2.6}}, "correlation_energy_U,_the_second_electron's_level_less_the_first's_eV": {"r²SCAN": 0.82, "HSE06": 0.79, "DD-PBE0": 0.83, "HISS": 1.32}, "stablest_of_these_charges_at_the_conduction_edge,_before_any_hop": {"r²SCAN": "−1", "HSE06": "−1", "DD-PBE0": "−1", "HISS": "−1"}, "those_methods_agree_on_it": true, "formation_energy_of_this_site's_bare_vacancy,_before_any_settling_elsewhere,_by_charge_eV": {"+2": {"r²SCAN": 2.78, "HSE06": 2.94, "DD-PBE0": 3.61, "HISS": 4.02, "HSE06, relaxed": 3.04}, "0": {"r²SCAN": 3.86, "HSE06": 3.66, "DD-PBE0": 3.69, "HISS": 4.1, "HSE06, relaxed": 3.63}}, "energy_of_filling_it_from_½N₂,_with_electrons_at_the_conduction_edge_eV": {"from charge 0 to −1": {"r²SCAN": 0.49, "HSE06": 0.62, "DD-PBE0": 0.28, "HISS": 0.11}, "from charge +2 to −1": {"r²SCAN": 1.57, "HSE06": 1.34, "DD-PBE0": 0.35, "HISS": 0.18}}, "notes": ["At charge +1, relaxing in HSE06 led to another structure, with a move of 0.8 Å, so that has no value.", "At charge −1, relaxing in HSE06 led to another structure, with a move of 0.8 Å, so that has no value."], "note_on_the_runs": "A run of rough relaxations has up to four, with the time of all and the steps of the longest.", "run_times": ["rough r²SCAN relaxations of a search, in our DFT code, 31 runs (174 atoms): 125 to 1,645 s each on 4 vCPUs (AMD EPYC, Intel Xeon).", "relaxations with a learned potential, and not DFT, 2 runs (174 atoms): 10 s each on one shared H100.", "r²SCAN relaxation and single point, in our DFT code, 3 runs (174 atoms): 179 to 1,150 s each on 8 vCPUs (AMD EPYC, Intel Xeon).", "single points in HSE06, DD-PBE0, HISS, with the search for lower states, in our DFT code, 3 runs (174 atoms): 40 to 186 s each on one H100.", "HSE06 relaxation and single point, in our DFT code, 3 runs (174 atoms): 26 to 51 s each on one H100.", "r²SCAN force constants by finite differences, in our DFT code, 3 runs (174 atoms): 241 to 1,199 s each on 8 vCPUs (AMD EPYC, Intel Xeon).", "the molecule N₂ in each method, with its modes, in our DFT code (2 atoms): 248 s on 8 vCPUs (Intel Xeon).", "the molecule O₂ in each method, in our DFT code (2 atoms): 58 s on one H200.", "rough r²SCAN relaxations of a search, in our DFT code (174 atoms): 38 s on 8 vCPUs (AMD EPYC).", "r²SCAN relaxation and single point, in our DFT code (174 atoms): 14 s on one H200.", "single points in HSE06, DD-PBE0, HISS, with the search for lower states, in our DFT code (174 atoms): 53 s on one H200.", "HSE06 relaxation and single point, in our DFT code (174 atoms): 26 s on one H200.", "single points in r²SCAN, HSE06, DD-PBE0, HISS, with the search for lower states, in our DFT code (174 atoms): 149 s on one H200.", "single points in HSE06, with the search for lower states, in our DFT code (174 atoms): 40 s on one H200."]}